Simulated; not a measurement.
{"series": "Guests making the same hops into vacancies of amorphous Ru₄₆W₂₈N₂₆, in which only the guest changes", "guest": "Sn", "host": "amorphous Ru₄₆W₂₈N₂₆", "what": "One Sn atom on a site of Ru or W, hopping into a vacancy of that site's element beside it. A real glass needn't diffuse by vacancies, which can close up, above all when it's warm.", "method": "Plane-wave PAW DFT in our DFT code, in neutral cells at the host's own lattice, with a Gaussian smearing of 0.1 eV and no vibrational terms. r²SCAN relaxed the atoms to about 0.025 eV/Å, and ran climbing-image elastic bands to 0.06, at the one k-point (¼, ¼, ¼) and without the program's default test that a top has only one unstable direction. Its energies are single points with a search for lower electronic states, on a shifted 2×2×2 mesh, with a smooth cutoff centred on 510 eV, and are extrapolated to no smearing. PBEsol and RPBE have the same structures, scaled to the host's volume in that functional, with no relaxation or search of their own, so a very low barrier can come out negative. They start from r²SCAN's state, or for a foreign guest from V to Ni afresh, with a moment on it.", "search": "The learned potential PET-MAD-S 1.6 tried 24 random vacancies, each with up to three of its nearest like atoms. 22 stayed open at both ends of a hop with a barrier, and each took its easiest such hop. r²SCAN ran 12 of them for the host's own atom, and these are among those that it confirmed. So they aren't a fair sample of all its sites, and probably favour that atom over a guest. A guest starts from that atom's band. The potential also relaxed three bowed paths for it, and r²SCAN ran the lowest that went another way, if that was about as low. Other neighbours' hops, and the vacancy's way back round the guest, weren't tried.", "definitions": "The substitution energy is that of exchanging a host atom for the guest, with both elements as reservoirs. It and the binding count from any lower state to which the host relaxed once its atom was put back (host_settled_by_eV). A vacancy's formation energy is against its own element too. The binding is positive where the guest makes the vacancy cheaper to form. The barrier is the path's top over its start. The activation over the host's own atom is the guest's barrier, less that atom's on the same hop and less the binding. An element's reference is its crystal, relaxed in each functional: white (β) Sn; hexagonal close-packed Ru; body-centred cubic W. A rate is (kT/h) exp(−barrier/kT), with that prefactor assumed, for a guest that is already at the start. It ignores the hop back, and so is no rate of diffusion. Neighbours lie within 0.45 Å of the sum of the two covalent radii. Charges and volumes are Bader's, and are null where the program warned of unstable basins at or beside the guest, and for Be, whose charges proved erratic. Moments are Hirshfeld's, and in a host that is otherwise no magnet a small one on the cell alone may be an artefact. atoms_near lists those within 3.6 Å of the guest, by their x, y and z from it in Å. band is at the one k-point, and gives each image's distance of the guest from its start in Å, and its energy in eV. Of the other bands, an unfinished one was usually stopped as too high, so its top is no saddle, and one to no well ends under 0.05 eV below its top. band's_warnings are the program's own codes. estimated_change_at_a_relaxed_volume_eV comes from the pressures and the bulk modulus, and isn't included in any value.", "lab_check": "This sort of host hasn't been checked. In metallic glasses, changes between guests in the main method's mean activation over the host's own atom missed those in measured activation energies of diffusion by 105% of their size.", "known_errors": "Sites differ, and one guest's barriers in one host scatter by a median 60% of their mean. A missed path leaves a barrier too high. Twice as many bowed paths from another seed moved 48 barriers by a mean of 0.000 eV (0.0% of their mean size). Going from the one k-point to the mesh moved 1309 barriers of voids and vacancies by a mean of 0.05 eV (5% of their mean size), and a 3×3×3 mesh then moved 16 voids' barriers by a mean of 0.02 eV (1% of their mean size). VASP's r²SCAN, on the same structures, differed from 23 barriers by a mean of 0.005 eV (0.5% of their mean size). The test of a top's order left 13 voids' barriers unchanged, 12 of them in metallic glasses. Three more, in trial cells of nitrides, gave no comparison, as the repeat found a lower start. No larger cell was tried.", "the_host": {"cells": "3 periodic cells with no surface, chosen from four or five for a low energy and no strong Bragg peak, though so small a cell can be partly ordered or demixed. Learned potentials quenched them from the melt (NEP89, under 1 GPa, at about 9 and 30 K/ps; PET-MAD-S 1.6 at about 200 K/ps), with springs to keep hot anions from pairing. The learned PET-MAD-S 1.6 annealed each briefly and kept whichever of 400 or more local disturbances, swaps of unlike atoms among them, lowered it, and r²SCAN relaxed it to about zero stress. Such a glass can still settle further, and a deposited film can be more porous, less pure or crystalline.", "atoms_in_a_cell": {"N": 28, "Ru": 50, "W": 30}, "in_r²SCAN_without_spin": {"density_g_cm3": 13.04, "one_cell's_rough_bulk_modulus_GPa": 260, "states_at_the_Fermi_level_per_eV_and_atom": 0.58, "mean_Bader_charges_e": {"N": -1.32, "Ru": -0.07, "W": 1.34}}}, "over_the_hops": {"on_Ru_sites": {"substitution_energy_eV": {"count": 2, "mean": {"r²SCAN": 0.03, "PBEsol": 0.02, "RPBE": 0.15}, "r²SCAN's_range": [-0.86, 0.91], "r²SCAN's_standard_error": 0.88, "methods'_agreement_beyond_0.05_eV": {"on_each_member's_sign": {"agree": 2, "disagree": 0}, "on_each_pair's_order": {"agree": 1, "disagree": 0}}}, "binding_to_the_vacancy_eV": {"count": 1, "mean": {"r²SCAN": 0.68, "PBEsol": 0.81, "RPBE": 0.63}, "methods'_agreement_beyond_0.05_eV": {"on_each_member's_sign": {"agree": 1, "disagree": 0}}}, "barrier_eV": {"count": 1, "mean": {"r²SCAN": 0.09, "PBEsol": 0.09, "RPBE": 0.09}, "methods'_agreement_beyond_0.05_eV": {"on_each_member's_sign": {"agree": 1, "disagree": 0}}}, "activation_over_the_host's_own_atom_eV": {"count": 1, "mean": {"r²SCAN": -1.77, "PBEsol": -1.84, "RPBE": -1.8}, "methods'_agreement_beyond_0.05_eV": {"on_each_member's_sign": {"agree": 1, "disagree": 0}}}}, "on_W_sites": {"substitution_energy_eV": {"count": 2, "mean": {"r²SCAN": 1.63, "PBEsol": 1.73, "RPBE": 1.68}, "r²SCAN's_range": [1.57, 1.7], "r²SCAN's_standard_error": 0.06, "methods'_agreement_beyond_0.05_eV": {"on_each_member's_sign": {"agree": 2, "disagree": 0}, "on_each_pair's_order": {"agree": 1, "disagree": 0}}}, "binding_to_the_vacancy_eV": null, "barrier_eV": {"count": 2, "mean": {"r²SCAN": 1.6, "PBEsol": 1.65, "RPBE": 1.72}, "r²SCAN's_range": [1.02, 2.19], "r²SCAN's_standard_error": 0.59, "methods'_agreement_beyond_0.05_eV": {"on_each_member's_sign": {"agree": 2, "disagree": 0}, "on_each_pair's_order": {"agree": 1, "disagree": 0}}}, "activation_over_the_host's_own_atom_eV": null}}, "hops": [{"hop": 1, "cell": 1, "between_sites_of": "W", "no_binding": "The guest's places with and without the vacancy are 1.3 Å apart, so the difference between two sites might count as binding.", "doubts": ["Some of these results are doubtful; see the notes after them."], "barrier_eV": {"r²SCAN": 2.19, "PBEsol": 2.01, "RPBE": 2.18}, "end_over_start_eV": {"r²SCAN": 2.03, "PBEsol": 1.98, "RPBE": 2.09}, "substitution_energy_eV": {"r²SCAN": 1.57, "PBEsol": 1.63, "RPBE": 1.62}, "barrier_of_the_host's_own_atom_eV": {"r²SCAN": 1.16, "PBEsol": 1.02, "RPBE": 1.23}, "vacancy's_formation_energy_with_no_guest_eV": {"PBEsol": 1.94, "RPBE": 1.07}, "log10_of_the_hop's_rate_per_s": {"100 °C": {"r²SCAN": -16.7, "PBEsol": -14.2, "RPBE": -16.5, "spread": 2.5}, "400 °C": {"r²SCAN": -3.2, "PBEsol": -1.9, "RPBE": -3.2, "spread": 1.3}}, "in_r²SCAN": {"with_no_vacancy": {"distance_from_the_site_Å": 0.7, "neighbours": {"N": {"count": 1, "shortest_Å": 2.13, "mean_Å": 2.13}, "Ru": {"count": 8, "shortest_Å": 2.61, "mean_Å": 2.88}, "W": {"count": 1, "shortest_Å": 2.82, "mean_Å": 2.82}}, "charge_e": 0.91, "volume_Å³": 15.6, "moment_μB": 0.0}, "at_the_start": {"neighbours": {"Ru": {"count": 7, "shortest_Å": 2.76, "mean_Å": 2.93}, "W": {"count": 2, "shortest_Å": 3.03, "mean_Å": 3.08}}, "charge_e": 0.54, "volume_Å³": 22.1, "moment_μB": 0.0}, "at_the_top": {"neighbours": {"N": {"count": 3, "shortest_Å": 2.21, "mean_Å": 2.25}, "Ru": {"count": 1, "shortest_Å": 2.87, "mean_Å": 2.87}, "W": {"count": 3, "shortest_Å": 2.86, "mean_Å": 3.18}}, "charge_e": 1.32, "volume_Å³": 18.0, "moment_μB": 0.0}, "moving_most_across_the_top": "the guest", "at_the_end": {"neighbours": {"N": {"count": 3, "shortest_Å": 2.08, "mean_Å": 2.15}, "Ru": {"count": 1, "shortest_Å": 2.94, "mean_Å": 2.94}, "W": {"count": 4, "shortest_Å": 2.7, "mean_Å": 3.2}}, "charge_e": 1.53, "volume_Å³": 16.1, "moment_μB": 0.0}, "jump_Å": 2.42, "neighbours_left_behind": 7, "other_atoms_that_moved_over_1_Å": ["N 1.8"], "band": [[0.0, 0.0], [0.3, 0.35], [0.5, 1.12], [0.7, 1.32], [0.8, 1.41], [0.8, 1.52], [1.1, 1.78], [1.2, 1.91], [1.7, 2.05], [2.2, 2.22], [2.4, 2.11]], "other_bands'_tops_eV": ["2.40"], "moved_with_spin": false, "rise_in_the_cell's_pressure_from_start_to_top_GPa": -1.01, "estimated_change_at_a_relaxed_volume_eV": {"barrier": 0.01}}, "notes_on_the_results": {"doubts": ["At the start, a host atom lies over 1 Å from its place in the hop of the host's own atom."]}}, {"hop": 2, "cell": 1, "between_sites_of": "W", "no_binding": "Beside the vacancy the guest led to an arrangement that is lower for the host's own atom too, and that gain would count as binding.", "doubts": ["Some of these results are doubtful; see the notes after them."], "barrier_eV": {"r²SCAN": 1.02, "PBEsol": 1.28, "RPBE": 1.26}, "end_over_start_eV": {"r²SCAN": 0.26, "PBEsol": 0.45, "RPBE": 0.54}, "substitution_energy_eV": {"r²SCAN": 1.7, "PBEsol": 1.83, "RPBE": 1.73}, "barrier_of_the_host's_own_atom_eV": {"r²SCAN": 1.44, "RPBE": 1.39}, "log10_of_the_hop's_rate_per_s": {"100 °C": {"r²SCAN": -0.8, "PBEsol": -4.5, "RPBE": -4.2, "spread": 3.7}, "400 °C": {"r²SCAN": 5.5, "PBEsol": 3.5, "RPBE": 3.7, "spread": 2.0}}, "in_r²SCAN": {"with_no_vacancy": {"distance_from_the_site_Å": 0.3, "neighbours": {"N": {"count": 2, "shortest_Å": 2.19, "mean_Å": 2.25}, "Ru": {"count": 8, "shortest_Å": 2.58, "mean_Å": 2.86}, "W": {"count": 4, "shortest_Å": 2.99, "mean_Å": 3.09}}, "charge_e": 1.16, "volume_Å³": 13.3, "moment_μB": 0.0}, "at_the_start": {"neighbours": {"N": {"count": 1, "shortest_Å": 2.1, "mean_Å": 2.1}, "Ru": {"count": 8, "shortest_Å": 2.7, "mean_Å": 2.94}, "W": {"count": 3, "shortest_Å": 2.9, "mean_Å": 3.01}}, "charge_e": 0.94, "volume_Å³": 15.6, "moment_μB": 0.0}, "at_the_top": {"neighbours": {"N": {"count": 4, "shortest_Å": 2.06, "mean_Å": 2.2}, "Ru": {"count": 4, "mean_Å": 2.98}, "W": {"count": 3, "shortest_Å": 3.05, "mean_Å": 3.23}}, "charge_e": 1.67, "volume_Å³": 13.5, "moment_μB": 0.0}, "moving_most_across_the_top": "N, 2.2 Å from the guest", "at_the_end": {"neighbours": {"N": {"count": 4, "shortest_Å": 2.09, "mean_Å": 2.17}, "Ru": {"count": 3, "shortest_Å": 2.66, "mean_Å": 2.91}, "W": {"count": 2, "shortest_Å": 2.92, "mean_Å": 3.15}}, "charge_e": 1.72, "volume_Å³": 13.1, "moment_μB": 0.0}, "jump_Å": 2.66, "neighbours_left_behind": 11, "other_atoms_that_moved_over_1_Å": ["N 1.5"], "band": [[0.0, 0.0], [0.6, 0.4], [1.7, 0.46], [2.2, 0.08], [2.4, 0.46], [2.6, 0.95], [2.7, 1.03], [2.7, 0.49], [2.7, 0.48], [2.7, 0.47], [2.7, 0.37]], "moved_with_spin": false, "rise_in_the_cell's_pressure_from_start_to_top_GPa": -0.27, "estimated_change_at_a_relaxed_volume_eV": {"barrier": 0.01}}, "notes_on_the_results": {"doubts": ["At the start, a host atom lies over 1 Å from its place in the hop of the host's own atom."]}}, {"hop": 3, "cell": 2, "between_sites_of": "Ru", "doubts": ["Some of these results are doubtful; see the notes after them."], "barrier_eV": {"r²SCAN": 0.09, "PBEsol": 0.09, "RPBE": 0.09}, "end_over_start_eV": {"r²SCAN": 0.11, "PBEsol": 0.02, "RPBE": 0.18}, "substitution_energy_eV": {"r²SCAN": 0.91, "PBEsol": 0.97, "RPBE": 0.98}, "binding_to_the_vacancy_eV": {"r²SCAN": 0.68, "PBEsol": 0.81, "RPBE": 0.63}, "activation_over_the_host's_own_atom_eV": {"r²SCAN": -1.77, "PBEsol": -1.84, "RPBE": -1.8}, "barrier_of_the_host's_own_atom_eV": {"r²SCAN": 1.18, "PBEsol": 1.12, "RPBE": 1.26}, "vacancy's_formation_energy_with_no_guest_eV": {"r²SCAN": 0.17, "PBEsol": 0.48, "RPBE": 0.08}, "log10_of_the_hop's_rate_per_s": {"100 °C": {"r²SCAN": 11.6, "PBEsol": 11.7, "RPBE": 11.6, "spread": 0.1}, "400 °C": {"r²SCAN": 12.4, "PBEsol": 12.5, "RPBE": 12.5, "spread": 0.1}}, "in_r²SCAN": {"with_no_vacancy": {"distance_from_the_site_Å": 0.1, "neighbours": {"N": {"count": 1, "shortest_Å": 2.24, "mean_Å": 2.24}, "Ru": {"count": 7, "shortest_Å": 2.59, "mean_Å": 2.74}, "W": {"count": 3, "shortest_Å": 2.83, "mean_Å": 2.89}}, "charge_e": 0.71, "volume_Å³": 14.7, "moment_μB": 0.0}, "at_the_start": {"neighbours": {"N": {"count": 1, "shortest_Å": 2.18, "mean_Å": 2.18}, "Ru": {"count": 6, "shortest_Å": 2.56, "mean_Å": 2.81}, "W": {"count": 4, "shortest_Å": 2.83, "mean_Å": 3.06}}, "charge_e": 0.72, "volume_Å³": 16.7, "moment_μB": 0.0}, "at_the_top": {"neighbours": {"N": {"count": 1, "shortest_Å": 2.1, "mean_Å": 2.1}, "Ru": {"count": 7, "shortest_Å": 2.56, "mean_Å": 2.93}, "W": {"count": 3, "shortest_Å": 2.91, "mean_Å": 3.21}}, "charge_e": 0.83, "volume_Å³": 17.1, "moment_μB": 0.0, "atoms_near": "N -2.04 -0.41 -0.23; Ru 2.10 -1.23 0.78; Ru -2.01 1.74 -0.33; Ru 2.36 0.47 -1.38; W 2.00 1.44 1.55; Ru -0.09 -2.68 1.24; Ru 1.03 -2.63 -1.20; Ru -0.24 2.92 1.24; N 2.34 2.23 -0.34; N -1.24 -0.93 -2.86; W 0.55 2.96 -1.29; Ru -2.08 1.31 2.19; W 0.37 -1.26 3.19; W -2.89 -0.07 -1.94; Ru 0.17 1.34 3.31; W -2.47 -1.78 1.90"}, "moving_most_across_the_top": "the guest", "at_the_end": {"neighbours": {"N": {"count": 1, "shortest_Å": 2.18, "mean_Å": 2.18}, "Ru": {"count": 5, "shortest_Å": 2.6, "mean_Å": 2.8}, "W": {"count": 4, "shortest_Å": 3.12, "mean_Å": 3.23}}, "charge_e": 0.84, "volume_Å³": 17.0, "moment_μB": 0.0}, "jump_Å": 1.2, "neighbours_left_behind": 5, "other_atoms_that_moved_over_1_Å": [], "band": [[0.0, 0.0], [0.0, 0.03], [0.0, 0.04], [0.5, 0.11], [0.7, 0.12], [1.1, 0.11], [1.2, 0.09]], "moved_with_spin": false, "rise_in_the_cell's_pressure_from_start_to_top_GPa": 0.04, "estimated_change_at_a_relaxed_volume_eV": {"barrier": 0.0}}, "notes_on_the_results": {"doubts": ["The end lies under 0.05 eV below the top, on the band or in the single points, so the guest may fall straight back."]}}, {"hop": 4, "cell": 3, "between_sites_of": "Ru", "no_barrier": "The guest hardly rests at its start, as its path rises by under 0.05 eV, on the band or in the single points.", "no_binding": "The pair falls from its start with hardly any barrier, so that is no resting place.", "substitution_energy_eV": {"r²SCAN": -0.86, "PBEsol": -0.94, "RPBE": -0.68}, "barrier_of_the_host's_own_atom_eV": {"r²SCAN": 0.61, "PBEsol": 0.64, "RPBE": 0.46}, "host_settled_by_eV": {"r²SCAN": 0.26}, "in_r²SCAN": {"with_no_vacancy": {"distance_from_the_site_Å": 0.3, "neighbours": {"Ru": {"count": 5, "shortest_Å": 2.62, "mean_Å": 2.72}, "W": {"count": 5, "shortest_Å": 2.84, "mean_Å": 3.05}}, "charge_e": 0.42, "volume_Å³": 17.2, "moment_μB": 0.0}, "at_the_start": {"neighbours": {"N": {"count": 2, "shortest_Å": 2.36, "mean_Å": 2.42}, "Ru": {"count": 4, "shortest_Å": 2.55, "mean_Å": 2.73}, "W": {"count": 4, "shortest_Å": 2.88, "mean_Å": 2.92}}, "charge_e": 0.71, "volume_Å³": 16.4, "moment_μB": 0.0, "atoms_near": "N -0.72 -0.50 -2.19; N -2.25 -1.01 0.33; Ru -0.74 2.44 -0.22; Ru 1.81 1.84 0.64; Ru 2.42 -0.29 -1.19; W -1.16 -1.83 1.89; W -2.56 0.23 -1.33; W 1.26 -2.58 0.59; W 2.36 -0.29 1.81; Ru 0.68 -2.09 -2.05; N 0.81 -1.65 2.50; N 3.00 -1.67 0.34; N -0.73 -3.36 0.63; W 1.54 2.47 -1.96"}}}], "run_times": ["r²SCAN relaxations and elastic bands in our DFT code, for a hop into a vacancy, 3 runs (107 atoms): 35 to 79 s each on one H200.", "searches for lower electronic states, and single points in r²SCAN, PBEsol and RPBE, in our DFT code, 6 runs (107 to 108 atoms): 39 to 167 s each on one H200.", "a search for paths on the learned potential PET-MAD-S 1.6, 4 runs (107 atoms): 508 to 812 s each on 4 vCPUs (AMD EPYC, Intel Xeon).", "r²SCAN relaxations and elastic bands in our DFT code, for a hop into a vacancy, 5 runs (107 atoms): 35 to 111 s each on one H100.", "searches for lower electronic states, and single points in r²SCAN, PBEsol and RPBE, in our DFT code, 10 runs (107 to 108 atoms): 36 to 106 s each on one H100.", "r²SCAN relaxations in our DFT code, of a guest on the host's site, 4 runs (108 atoms): 228 to 350 s each on 8 vCPUs (AMD EPYC 9755).", "r²SCAN relaxation of an element's crystal in our DFT code, 3 runs (1 to 2 atoms): 9 to 33 s each on 8 vCPUs (AMD EPYC).", "PBEsol relaxation of an element's crystal in our DFT code, 3 runs (1 to 2 atoms): 7 to 26 s each on 8 vCPUs (AMD EPYC).", "RPBE relaxation of an element's crystal in our DFT code, 3 runs (1 to 2 atoms): 8 to 28 s each on 8 vCPUs (AMD EPYC)."]}